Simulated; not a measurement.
{"formula": "SnS", "space_group": "Fddd", "property": "Bader charges", "method": {"name": "r²SCAN+rVV10, with Bader's analysis of the density", "program": "our DFT code", "known_error": "In our tests on over 100 crystals, our DFT code's and VASP's mean charges of an element differed by 0.01 e in the median, and by about 0.3 e at most, in perchlorates, where our DFT code's match a calculation with all the electrons."}, "notes": ["A Bader charge is not an oxidation state: in a salt it's usually smaller, and in an alloy it also counts how the atoms share the space.", "Our own script averages the atoms' charges, and gives any maximum of the density on a bond between two like atoms of a non-metal or metalloid to those atoms.", "The values leave out spin–orbit coupling."], "caution": "The crystal's structure or ground state is in some doubt; see the notes after the results.", "values": {"mean_charges_e": {"Sn": 1.05, "S": -1.05}, "mean_basin_volumes_Å3": {"Sn": 23.0, "S": 26.4}}, "structure": {"origin_choice": 2, "cell": {"a": 7.451, "b": 9.211, "c": 11.519}, "sites": [["Sn", "16e", 0.3801, 0.125, 0.125], ["S", "16f", 0.125, 0.3253, 0.125]], "relaxed_in": "r²SCAN+rVV10", "starting_structure": "a calculated one from the Alexandria database"}, "ground_state": {"method": "r²SCAN+rVV10", "program": "our DFT code", "energy_above_hull_meV_per_atom": 62, "magnetic_order": "none"}, "notes_on_the_results": {"notes": ["The remaining notes are on the crystal's structure and ground state.", "The crystal lies 62 meV per atom above another structure of this formula, a measured one (COD 8104281) in space group Pnma.", "In r²SCAN+rVV10, a gap as narrow as this crystal's is often half the real one, or less."]}, "run_times": {"this_property": ["Our DFT code, r²SCAN+rVV10 single point with Bader charges (8 atoms, 192 k-points): 17 s on 4 vCPUs (AMD EPYC)."]}}